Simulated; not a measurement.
{"formula": "Ni3RuIr3", "space_group": "P6_3/m", "property": "electric field gradients and quadrupole couplings", "method": {"name": "r²SCAN", "program": "our DFT code", "known_error": "These runs use our DFT code's usual PAW data, as the ground state did."}, "notes": ["The gradients are for atoms at rest. Vzz is the tensor's principal value of largest size. A coupling is the size of eQVzz/h, for the isotope's tabulated quadrupole moment Q (Stone, IAEA, INDC(NDS)-0833, 2021).", "Spin–orbit coupling is left out, which can move the gradients at and beside Ir. In our tests it moved some heavy elements' by next to nothing, and Bi's in Bi₂Se₃ by over half.", "The gradients are those of the magnetic state, whose order, uneven filling of the orbitals or slight distortion can give a site a gradient or an asymmetry that the structure's symmetry forbids. Where it makes a site's atoms differ, the largest is given. An NQR line leaves out the hyperfine field of that order, which would split it.", "The remaining notes are on the crystal's structure and ground state.", "r²SCAN can give a metal moments that are too large, or that the real one lacks, and can choose the wrong order."], "caution": "Some of these results are doubtful; see the notes after them.", "values": {"sites": {"Ni": {"Vzz_1e21_V_per_m2": 0.24, "asymmetry": 0.73, "isotope": "61Ni", "quadrupole_coupling_size_MHz": 0.936, "highest_NQR_line_MHz": 0.508}, "Ru": {"Vzz_1e21_V_per_m2": -1.58, "asymmetry": 0.0, "isotope": "101Ru", "quadrupole_coupling_size_MHz": 17.5, "highest_NQR_line_MHz": 5.26}, "Ir": {"Vzz_1e21_V_per_m2": 1.89, "asymmetry": 0.87, "Vzz_axis": "at right angles to c (along its bonds to Ir and Ru)", "isotope": "191Ir", "quadrupole_coupling_size_MHz": 37.3, "highest_NQR_line_MHz": 20.9}}}, "structure": {"cell": {"a": 6.949, "c": 4.244}, "sites": [["Ni", "6h", 0.0409, 0.2281, 0.25], ["Ru", "2c", "1/3", "2/3", 0.25], ["Ir", "6h", 0.4622, 0.3724, 0.25]], "relaxed_in": "r²SCAN", "starting_structure": "a calculated one from the Alexandria database"}, "ground_state": {"method": "r²SCAN", "program": "our DFT code", "energy_above_hull_meV_per_atom": 70, "magnetic_order": "ferromagnetic"}, "notes_on_the_results": {"notes": ["By Löwdin's projections in our DFT code, Ir's d orbitals hold 7.91 electrons, and dxy + dx²−y² − (dxz + dyz)/2 − dz² is +0.07, with z along the axis of Vzz. These counts move charge from anions to cations, so they compare only between sites with like neighbours, and to about 0.03 electron. A positive imbalance makes Vzz more positive, but uneven p orbitals, which aren't counted, often outweigh it.", "The gradient at Ir is less sure than the known error says.", "The gradient at Ni is less sure than the known error says. In our repeats of gradients over 0.3 × 10²¹ V/m² that passed our other checks, our DFT code's and VASP's sizes differed by over a quarter at 17 of 48 sites of Ni, against 4% of the sites of most other elements.", "At Ni and Ru, a coarser mesh of k-points may change the gradient by up to a quarter, or by 0.04 × 10²¹ V/m² where it is small.", "Where the asymmetry is near 1, Vzz's sign and axis say little."]}, "run_times": {"this_property": ["Our DFT code, r²SCAN single point with electric field gradients (14 atoms, 1,215 k-points, spin-polarised): 1.9 min on 16 vCPUs (Intel Xeon).", "Our DFT code, r²SCAN single point with electric field gradients on a coarser k-mesh as a check (14 atoms, 588 k-points, spin-polarised): 2.5 min on 4 vCPUs (Intel Xeon).", "Our DFT code, r²SCAN single point (14 atoms, 576 k-points, spin-polarised): 84 s on 16 vCPUs (Intel Xeon).", "Together these used 64 vCPU-minutes."]}}